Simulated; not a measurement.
{"formula": "LiAlSiO4·H2O", "space_group": "Pna2_1", "property": "band gap", "method": {"name": "HSE06, without phonons or spin–orbit coupling, but for the values that name the coupling", "program": "dft"}, "notes": ["Coordinates of k are in the reciprocal axes of the conventional cell."], "structure": {"cell": {"a": 10.466, "b": 8.123, "c": 4.961}, "sites": [["Li", "4a", 0.1908, 0.1859, 0], ["Al", "4a", 0.1548, 0.5853, 0.0062], ["H", "4a", 0.0188, 0.9529, 0.6235], ["H", "4a", 0.0254, 0.8307, 0.3738], ["Si", "4a", 0.1441, 0.3752, 0.5073], ["O", "4a", 0.0234, 0.0816, -0.0418], ["O", "4a", 0.0041, 0.6662, 0.0691], ["O", "4a", 0.1725, 0.399, 0.1866], ["O", "4a", 0.1839, 0.5449, 0.6639], ["O", "4a", 0.2306, 0.2247, 0.6223]], "relaxed_in": "r²SCAN", "starting_structure": "a calculated one from the Materials Project"}, "values": {"band_gap_eV": 6.69, "gap_type": "indirect", "valence_top_at": "zone-boundary point k = (0, 0.5, 0.5)", "conduction_bottom_at": "Γ", "least_direct_gap_eV": 6.76, "least_direct_gap_at": "Γ", "band_gap_with_spin_orbit_eV": 6.69}, "ground_state": {"method": "r²SCAN", "program": "dft", "energy_above_hull_meV_per_atom": 5, "band_gap_eV": 5.54, "magnetic_order": "none"}, "notes_on_the_results": {"notes": ["Spin–orbit coupling doesn't change the gap in r²SCAN on this structure, and so is taken not to change HSE06's."], "on_the_method": {"known_error": "In our tests on 19 crystals other than halides to which it gave over 6 eV, HSE06 missed the measured gap, mostly an edge of absorption, by 0.65 eV on average, and was usually too narrow."}}, "run_times": {"this_property": ["HSE06 single point with band energies (40 atoms, 18 k-points, bands at 6 k-points): 46 s on 16 vCPUs (AMD EPYC).", "r²SCAN+SOC single point with band energies (40 atoms, 24 k-points, with a search for the band edges over many further k-points): 97 s on 16 vCPUs (AMD EPYC).", "Together these used 38 vCPU-minutes.", "Of these, the runs added for a study of the band edges with spin–orbit coupling (methods run: r²SCAN+SOC) used 26 vCPU-minutes.", "A calculation may also rest on runs that weren't added for it."]}}